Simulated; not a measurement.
{"formula": "Cu2CdSiTe2S2", "space_group": "Fmm2", "property": "elastic stiffness", "method": {"name": "r²SCAN, from the stresses under strains of about 1% with the atoms relaxed, at 0 K", "program": "dft", "known_error": "In our tests of r²SCAN on semiconductors and insulators without moments, the bulk modulus was typically 6% from the measured one (167 crystals), and the shear modulus 4%, mostly too high (57)."}, "notes": ["The constants are the independent ones, in Voigt's notation, with x along a and y in the plane of a and b.", "The first three moduli are a polycrystal's, as Hill's means of Reuss's and Voigt's bounds, and they give the sound speeds and the Debye temperature. The hydrostatic bulk modulus is a single crystal's, in the limit of zero pressure. The minimum conductivity is Cahill's estimate of what vibrations alone would carry in the same solid fully disordered, at high temperature, and isn't the crystal's.", "An elastically stable crystal can still have unstable vibrations.", "The values leave out spin–orbit coupling.", "The remaining notes are on the crystal's structure and ground state.", "r²SCAN puts Cu's and Ag's filled d levels too high, so such a compound's gap is typically 0.6 to 1.1 eV too narrow, and can close."], "structure": {"cell": {"a": 8.194, "b": 8.265, "c": 11.006}, "sites": [["Cu", "8b", 0.25, 0.25, 0], ["Cd", "4a", 0, 0, 0.2079], ["Si", "4a", 0, 0, 0.7114], ["Te", "8c", 0, 0.231, 0.859], ["S", "8d", 0.2143, 0, 0.5947]], "relaxed_in": "r²SCAN", "starting_structure": "a calculated one from the Open Quantum Materials Database"}, "values": {"bulk_modulus_GPa": 62.5, "shear_modulus_GPa": 25.1, "young_modulus_GPa": 66.3, "poisson_ratio": 0.32, "elastically_stable": true, "elastic_constants_GPa": {"C11": 101, "C12": 31.5, "C13": 55.0, "C22": 112, "C23": 47.2, "C33": 81.2, "C44": 32.2, "C55": 33.3, "C66": 15.6}, "density_g_per_cm3": 5.23, "hydrostatic_bulk_modulus_GPa": 62.5, "bulk_modulus_bounds_GPa": [62.5, 62.5], "shear_modulus_bounds_GPa": [23.1, 27.0], "universal_anisotropy_index": 0.83, "bulk_over_shear_modulus": 2.49, "young_moduli_along_x_y_z_GPa": [64.2, 85.0, 42.6], "linear_compressibilities_along_x_y_z_per_TPa": [5.06, 4.96, 6.01], "longitudinal_sound_speed_km_per_s": 4.28, "transverse_sound_speed_km_per_s": 2.19, "mean_sound_speed_km_per_s": 2.45, "debye_temperature_K": 256, "minimum_lattice_thermal_conductivity_W_per_m_K": 0.59}, "ground_state": {"method": "r²SCAN", "program": "dft", "energy_above_hull_meV_per_atom": 77, "magnetic_order": "none"}, "run_times": {"this_property": ["r²SCAN relaxation in a fixed cell for the elastic constants, 7 runs (8 atoms, 288 k-points): from 9 s (1 step) to 35 s (6 steps) on 16 vCPUs (AMD EPYC), summing to 3.0 min.", "r²SCAN single point for the elastic constants (8 atoms, 288 k-points): 20 s on 4 vCPUs (AMD EPYC).", "Together these used 50 vCPU-minutes."]}}